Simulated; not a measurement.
{"formula": "CuS2O6F2", "space_group": "P-1", "property": "refractive index and optical absorption", "method": {"name": "r²SCAN+rVV10 by independent particles, moved to HSE06's gap, without excitons, local fields, phonons or spin–orbit coupling", "program": "dft", "known_error": "We have no test on magnets, and in our tests on 54 other crystals with direct gaps over 1.2 eV, it missed the refractive index measured below the gap by 3% on average."}, "notes": ["The onsets share the error of HSE06's gap. In our tests on nine magnetic oxides of copper, HSE06's gap was always wider than the measured one, by 1.4 eV on average.", "The remaining notes are on the crystal's structure and ground state.", "Without a U, the gap in r²SCAN+rVV10 of a compound with moments on an open d shell can be several times too narrow.", "r²SCAN+rVV10 can choose the wrong magnetic order, or give one to a crystal that really has none."], "caution": "Some of these results are doubtful; see the notes after them.", "values": {"refractive_index_at_long_wavelengths": 1.56, "electronic_permittivity": 2.44, "refractive_index_at_589_nm": 1.57, "refractive_index_at_589_nm_by_polarisation": {"at 20° from c": 1.51, "at 55° from b": 1.59, "at 22° from a": 1.63}, "birefringence_at_long_wavelengths": 0.106, "birefringence_at_589_nm": 0.117, "abbe_number": 56, "onset_of_direct_absorption_at_1_per_μm_eV": 4.18, "onset_above_band_gap_eV": 0.02, "onset_of_direct_absorption_at_10_per_μm_eV": 5.04, "direct_absorption_at_589_nm_per_μm": 0, "efficiency_of_an_ideal_solar_cell_0.5_μm_thick_by_direct_absorption_percent": 0.0}, "structure": {"cell": {"a": 4.749, "b": 4.929, "c": 6.752, "alpha": 92.41, "beta": 91.25, "gamma": 117.43}, "sites": [["Cu", "1a", 0, 0, 0], ["S", "2i", 0.34, 0.6754, 0.7682], ["O", "2i", 0.0607, 0.706, 0.8243], ["O", "2i", 0.3242, 0.3846, 0.8038], ["O", "2i", 0.3619, 0.0547, 0.1734], ["F", "2i", 0.3276, 0.6863, 0.5382]], "relaxed_in": "r²SCAN+rVV10", "starting_structure": "a calculated one from the Alexandria database"}, "ground_state": {"method": "r²SCAN+rVV10", "program": "dft", "energy_above_hull_meV_per_atom": 0, "magnetic_order": "antiferromagnetic"}, "notes_on_the_results": {"notes": ["Every transition is moved up by 2.88 eV, which makes the least direct gap 4.18 eV, as in HSE06. That is also its band gap, to within 0.02 eV.", "The transition across r²SCAN+rVV10's least direct gap is forbidden or nearly so: its Kane energy 2|p|²/m is under 0.01 eV. No transition at that point up to 3.0 eV higher has a mean Kane energy of 1 eV.", "Some polarisation reaches 1 per μm at 4.18 eV, but from 4.38 to 4.69 eV none does, and only at 7.89 eV do they all. The first polarisation lies at 21° from b and the last at 53° from b, 73° apart. In between, the strongest absorption falls back to 0.00 per μm, at 4.52 eV.", "Up to 11 eV, the mean ε₂, smoothed, has peaks of 0.51 at 5.1 eV, 0.95 at 5.7 eV and 0.79 at 7.7 eV.", "The shift exceeds the gap that it corrects, so the strength of the absorption near the edge is uncertain. Where that absorption is strong, the index is uncertain too, even at long wavelengths. In a magnet one shift for all transitions is crude, and those within an ion's own shell, which colour many such crystals, are missing. Local fields would lower the index and the absorption most for light polarised perpendicular to its layers. In our tests on four layered semiconductors, that index less the one within the layers was 0.2 to 0.6 too high, so a large birefringence may be half the real one, and a small one many times too small or of the wrong sign.", "A weaker band lies below the main absorption, and the onset at 1 per μm may be either's.", "The remaining notes are on the crystal's structure and ground state.", "The crystal's relaxation began in space group P-3 with 11 atoms in the primitive cell, and didn't keep that symmetry."]}, "run_times": {"this_property": ["HSE06 single point with band energies (22 atoms, 30 k-points, bands at 7 k-points, spin-polarised): 54 s on 16 vCPUs (AMD EPYC).", "r²SCAN+rVV10 single point with independent-particle optics, 2 runs (22 atoms, 144 k-points, spin-polarised): 60 s (1 k-point for the optics, 28 empty bands) and 12 min (63 empty bands) on 16 vCPUs (AMD EPYC).", "Together these used 3.6 vCPU-hours."]}}